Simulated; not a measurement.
{"formula": "Ba2ZnSbAs", "space_group": "P2_1/m", "property": "band gap under pressure", "method": {"name": "r²SCAN+rVV10, from cells of slightly less and more volume with the shape and atoms relaxed, at 0 K", "program": "dft", "known_error": "In our tests of r²SCAN on nine mostly stiff crystals without moments, the gap's dE/d ln V was on average 1.0 eV from the measured one and its dE/dP 7 meV per GPa, though a soft crystal's error per GPa can be many times that."}, "notes": ["The slopes leave out spin–orbit coupling, which can change them.", "The remaining notes are on the crystal's structure and ground state.", "Without spin–orbit coupling, a narrow gap in r²SCAN+rVV10 of a compound of Sb, Te, Hg or Tl can be too wide as well as too narrow."], "values": {"gap_slope_with_pressure_meV_per_GPa": -69.4, "gap_slope_with_log_volume_eV": 2.11, "least_direct_gap_slope_with_log_volume_eV": 2.11, "hydrostatic_bulk_modulus_GPa": 30.5}, "structure": {"cell": {"a": 7.793, "b": 4.619, "c": 10, "beta": 106.35}, "sites": [["Ba", "2e", 0.195, 0.25, 0.3997], ["Ba", "2e", 0.2378, 0.25, 0.965], ["Zn", "2e", 0.5135, 0.25, 0.7354], ["Sb", "2e", 0.6757, 0.25, 0.305], ["As", "2e", 0.8265, 0.25, 0.8266]], "relaxed_in": "r²SCAN+rVV10", "starting_structure": "a calculated one from the Alexandria database"}, "ground_state": {"method": "r²SCAN+rVV10", "program": "dft", "energy_above_hull_meV_per_atom": 38, "band_gap_eV": 0.55, "band_gap_with_spin_orbit_eV": 0.52, "magnetic_order": "none"}, "notes_on_the_results": {"notes": ["With 2% less and more volume (steps of 0.02 in ln V), and the shape and atoms relaxed, the pressure changes by +0.63 and −0.59 GPa, which is a bulk modulus of 30.5 GPa. Each 1% of volume changes a by 0.54%, b by 0.18% and c by 0.37%, and the angles too.", "The r²SCAN+rVV10 gap changes by −44 meV when squeezed and by +41 meV when stretched, so dE/d ln V is 2.11 eV and dE/dP is −69.4 meV per GPa.", "The gap stays direct, so the least direct gap has nearly the same slope."]}, "run_times": {"this_property": ["r²SCAN+rVV10 relaxation in a fixed cell, 9 runs (10 atoms, 120 k-points): from 10 s (1 step) to 21 s (4 steps) on 16 vCPUs (AMD EPYC), summing to 2.7 min.", "r²SCAN+rVV10 single point with band energies, 3 runs (10 atoms): from 7 s (60 k-points, bands at 34 k-points) to 10 s (72 k-points, bands at 57 k-points) on 16 vCPUs (AMD EPYC), summing to 25 s.", "Together these used 50 vCPU-minutes."]}}